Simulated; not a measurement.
{"formula": "Ag2PdCl5", "space_group": "Cmcm", "property": "Bader charges", "method": {"name": "r²SCAN+rVV10, with Bader's analysis of the density", "program": "our DFT code", "known_error": "In our tests on over 100 crystals, our DFT code's and VASP's mean charges of an element differed by 0.01 e in the median, and by about 0.3 e at most, in perchlorates, where our DFT code's match a calculation with all the electrons."}, "notes": ["A Bader charge is not an oxidation state: in a salt it's usually smaller, and in an alloy it also counts how the atoms share the space.", "Our own script averages the atoms' charges, and gives any maximum of the density on a bond between two like atoms of a non-metal or metalloid to those atoms.", "Electrons between the atoms, as in an electride, count as an atom's unless the density has a maximum there."], "caution": "The crystal's structure or ground state is in some doubt; see the notes after the results.", "structure": {"cell": {"a": 5.115, "b": 12.36, "c": 12.213}, "sites": [["Ag", "8f", 0, 0.1521, 0.0743], ["Pd", "4c", 0, 0.8051, 0.25], ["Cl", "4c", 0, 0.2978, 0.25], ["Cl", "8f", 0, 0.0602, 0.6185], ["Cl", "8f", 0, 0.3266, 0.6105]], "relaxed_in": "r²SCAN+rVV10", "starting_structure": "a calculated one from the Alexandria database"}, "values": {"mean_charges_e": {"Ag": 0.66, "Pd": 0.89, "Cl": -0.44}, "mean_basin_volumes_Å3": {"Ag": 19.9, "Pd": 14.0, "Cl": 26.6}}, "ground_state": {"method": "r²SCAN+rVV10", "program": "our DFT code", "energy_above_hull_meV_per_atom": 23, "magnetic_order": "none"}, "notes_on_the_results": {"notes": ["The basins leave out 3% of the cell, where the density is under 0.001 electrons per bohr³.", "The remaining notes are on the crystal's structure and ground state.", "In our runs, under 1% of the halogen-rich crystals that began from a measured structure were metals without moments. So the real crystal may distort, split its valences or take moments, and have a gap, though HSE06 seldom opened one in such a metal's own structure."]}, "run_times": {"this_property": ["Our DFT code, r²SCAN+rVV10 single point with Bader charges (16 atoms, 240 k-points): 18 s on 16 vCPUs (Intel Xeon)."]}}